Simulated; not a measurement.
{"formula": "Na3AlF6", "space_group": "P2_1/c", "property": "electronic permittivity and Born charges", "method": {"name": "HSE06 perturbation theory, with the ions held, on the structure from r²SCAN", "program": "dft", "known_error": "In our tests of HSE06 on 19 crystals without moments, the electronic permittivity was typically 2% from the measured one, and at worst 35% too low."}, "notes": ["The indices and the reflectance, at normal incidence, hold well below the gap and above the vibrations, and the polarisability is by Clausius and Mossotti's relation. A single permittivity is a mean over directions, and the single index and the reflectance follow from the mean electronic permittivity. The principal indices are listed lowest first, and the birefringence is their spread.", "Tensors have x along a and y in the plane of a and b, and a Born tensor is that of the atom at its site's listed position, with a row for each direction of the field. An element's sites are numbered in the structure's order.", "The structure's stability wasn't tested in HSE06.", "The remaining notes are on the crystal's structure and ground state.", "The gap of a halide in r²SCAN is typically 25 to 35% too narrow, by our tests."], "caution": "The crystal's structure or ground state is in some doubt; see the notes after the results.", "structure": {"cell": {"a": 5.354, "b": 5.586, "c": 9.36, "beta": 124.57}, "sites": [["Na", "2a", 0, 0, 0], ["Na", "4e", 0.2287, 0.0583, 0.7465], ["Al", "2d", 0.5, 0, 0.5], ["F", "4e", 0.1767, 0.1748, 0.4513], ["F", "4e", 0.2687, 0.7307, 0.4333], ["F", "4e", 0.3896, 0.0479, 0.2799]], "relaxed_in": "r²SCAN", "starting_structure": "a measured one from the Crystallography Open Database"}, "values": {"electronic_permittivity": 1.81, "refractive_index": 1.34, "principal_refractive_indices": [1.344, 1.344, 1.345], "birefringence": 0.001, "reflectance_below_the_gap": 0.022, "electronic_polarisability_Å3_per_formula_unit": 5.84, "electronic_permittivity_tensor": [[1.81, 0, 0], [0, 1.81, 0], [0, 0, 1.81]], "born_charges_e": [{"site": "Na1", "mean": 1.06, "tensor": [[1.05, 0.01, -0.02], [-0.01, 1.06, 0.01], [0.02, 0.02, 1.06]]}, {"site": "Na2", "mean": 1.07, "tensor": [[1.07, 0.01, 0.01], [0.01, 1.07, 0.02], [0, 0.03, 1.07]]}, {"site": "Al", "mean": 2.71, "tensor": [[2.72, 0.02, 0.02], [0.01, 2.71, -0.01], [0.01, 0, 2.71]]}, {"site": "F1", "mean": -0.98, "tensor": [[-1.11, 0.17, -0.04], [0.17, -0.97, 0.04], [-0.05, 0.04, -0.87]]}, {"site": "F2", "mean": -0.99, "tensor": [[-0.95, -0.16, -0.08], [-0.16, -1.13, -0.1], [-0.08, -0.1, -0.89]]}, {"site": "F3", "mean": -0.98, "tensor": [[-0.9, 0, 0.11], [0.01, -0.85, 0.06], [0.11, 0.06, -1.2]]}]}, "measured": ["The measured refractive index is 1.338, for visible light polarised along b (quoted by Fleischer et al., U.S. Geological Survey Bulletin 1627, 1984). In this crystal's measurements, a, b and c should be those of about 5.41, 5.59 and 9.45 Å. They haven't been renamed to suit the calculated cell, which may name its axes otherwise, as may the papers.", "An index that is measured with visible or near-infrared light lies above its long-wavelength limit, and the more so the nearer the light is to the gap.", "Measured: refractive index 1.34 (cryolite, at 589 nm, single value).", "Measured: refractive index 1.35 (at 5000 nm).", "Measured: refractive index 1.3389 (cryolite, monoclinic, at 589 nm).", "Measured: size of the birefringence 0.001 (cryolite, monoclinic, at 589 nm, maximum birefringence).", "Measured: size of the birefringence 0.001 (cryolite, single crystal, at 589 nm)."], "ground_state": {"method": "r²SCAN", "program": "dft", "energy_above_hull_meV_per_atom": 0, "magnetic_order": "none"}, "notes_on_the_results": {"notes": ["The remaining notes are on the crystal's structure and ground state.", "Only estimates put some other structures of this formula higher, so one may still be lower. They rest partly on a stored DFT result in the DFT code's r²SCAN, and partly on structures that a learned potential relaxed, and DFT didn't."]}, "run_times": {"this_property": ["HSE06 single point (20 atoms, 12 k-points): 9 s on 16 vCPUs (AMD EPYC).", "HSE06 DFPT permittivity and Born charges with their ground state (20 atoms, 12 k-points, further k-points of its own for the field's response): 44 s on 16 vCPUs (AMD EPYC).", "Together these used 14 vCPU-minutes."]}}